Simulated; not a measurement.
{"material": "amorphous Nb₀.₉B₀.₁O₂.₄ on 4H-SiC", "family": "amorphous insulators on GaN and silicon carbide", "design": {"channel": "4H-SiC", "host": "Nb", "guest": "B", "share": 0.1, "nitrogen": 0}, "what": "one periodic stack of amorphous Nb₀.₉B₀.₁O₂.₄ and 4H-SiC(0001), with two interfaces", "formula": "Nb25B3C120H24O79Si120", "method": "Quenched from the melt with the learned potential PET-MAD, and partly relaxed in r²SCAN with the channel's inner planes held. The barriers use this stack's line-up, HSE06 edges for the channel, and dielectric-dependent PBE0 edges for the vibrating glass. The channel is two mirrored halves, whose backs are capped with hydrogen and face each other across a gap.", "check_against_measurements": {"summary": "Barriers for holes were compared with 18 photoemission values from three groups, mostly of simple oxides on GaN. A change of insulator within one group's values was 0.63 eV off, against 1.03 eV for predicting no change, but among the metal oxides alone it was hardly better than predicting no change. Barriers for electrons failed the same check (1.6 eV off, no better than no change), and oxynitrides, the interface's own dipole and the other properties are unchecked.", "properties": {"barrier for holes": {"bar": "missed, with an error in a change of 0.63 eV, where 0.5 was allowed and predicting no change gives 1.03", "least_change_taken_as_resolved": "0.65 eV"}}, "failed": {"barrier for electrons": "an error in a change of 1.63 eV, against a bar of 0.50 and 1.60 for predicting no change"}}, "known_limit": "Against 12 measured cases on GaN and SiC, ten of this method's conduction edges were within about 0.8 eV, as often high as low. MgO's was about 3 eV too low, and that of an oxide of Al and Ti 1.5 eV too high. So a change in the barrier for electrons between insulators was no better than predicting none.", "caveats": ["By our own rule, a cell is partly crystallised if its cations' strongest Bragg peak is over half a perfect crystal's. Glassy ones have 0.15 to 0.4 of it, and some lie between.", "The hybrid's gaps of these glasses can miss those of real films by about 2 eV either way. Silica's is 9.9 eV against a measured 8.9 (Afanas'ev and Stesmans, 2000), and MgO's barriers on GaN are 2.3 eV for holes and 0.1 for electrons, against a measured 1.2 and 2.8 (Supardan and colleagues, 2019)."], "quench_ps": 13.8, "partly_crystallised": false, "strongest_bragg_peak_of_the_cations": 0.449, "barriers_ev": {"electrons": -0.112, "holes": 2.304}, "r2scan_gap_at_one_k_point_ev": 2.041, "largest_force_left_ev_angstrom": 0.073, "structure_from_learned_potential": {"lattice_angstrom": [[9.228, 5.328, 0.0], [-9.228, 5.328, 0.0], [0.0, 0.0, 52.677]], "sites_fractional": [["Si", 0.0026, 0.4986, 0.5209], ["Si", 0.1633, 0.8332, 0.5206], ["Si", 0.0016, 0.0019, 0.5196], ["Si", 0.1694, 0.339, 0.518], ["Si", 0.3373, 0.6723, 0.5201], ["Si", 0.3328, 0.1681, 0.5211], ["Si", 0.4964, 0.499, 0.5211], ["Si", 0.6643, 0.8349, 0.5206], ["Si", 0.504, 0.0016, 0.5201], ["Si", 0.6669, 0.3298, 0.5204], ["Si", 0.8352, 0.6676, 0.5202], ["Si", 0.8349, 0.1686, 0.5196], ["C", 0.1669, 0.6677, 0.5089], ["C", 0.3339, 0.0015, 0.5098], ["C", 0.1684, 0.1691, 0.5082], ["C", 0.3363, 0.5048, 0.5077], ["C", 0.5009, 0.8361, 0.5073], ["C", 0.5001, 0.3336, 0.5092], ["C", 0.6656, 0.6657, 0.5097], ["C", 0.834, 0.0007, 0.5087], ["C", 0.668, 0.1666, 0.5075], ["C", 0.8345, 0.4995, 0.5093], ["C", 0.9992, 0.8344, 0.5075], ["C", 0.0009, 0.334, 0.5075], ["Si", 0.1665, 0.6668, 0.4728], ["Si", 0.3334, 0.0004, 0.473], ["Si", 0.1671, 0.1667, 0.4723], ["Si", 0.3343, 0.5014, 0.4722], ["Si", 0.5001, 0.8339, 0.4722], ["Si", 0.4998, 0.3333, 0.4729], ["Si", 0.6661, 0.6663, 0.473], ["Si", 0.8331, 0.9999, 0.4726], ["Si", 0.6668, 0.1664, 0.4722], ["Si", 0.8337, 0.4999, 0.4729], ["Si", 0.9996, 0.8333, 0.4722], ["Si", 0.9998, 0.3335, 0.4721], ["C", 0.1667, 0.5, 0.4606], ["C", 0.3333, 0.8333, 0.4606], ["C", 0.1667, 1.0, 0.4606], ["C", 0.3333, 0.3333, 0.4606], ["C", 0.5, 0.6667, 0.4606], ["C", 0.5, 0.1667, 0.4606], ["C", 0.6667, 0.5, 0.4606], ["C", 0.8333, 0.8333, 0.4606], ["C", 0.6667, 1.0, 0.4606], ["C", 0.8333, 0.3333, 0.4606], ["C", 0.0, 0.6667, 0.4606], ["C", 0.0, 0.1667, 0.4606], ["Si", 0.1667, 0.5, 0.4246], ["Si", 0.3333, 0.8333, 0.4246], ["Si", 0.1667, 1.0, 0.4246], ["Si", 0.3333, 0.3333, 0.4246], ["Si", 0.5, 0.6667, 0.4246], ["Si", 0.5, 0.1667, 0.4246], ["Si", 0.6667, 0.5, 0.4246], ["Si", 0.8333, 0.8333, 0.4246], ["Si", 0.6667, 1.0, 0.4246], ["Si", 0.8333, 0.3333, 0.4246], ["Si", 0.0, 0.6667, 0.4246], ["Si", 0.0, 0.1667, 0.4246], ["C", 0.1667, 0.6667, 0.4127], ["C", 0.3333, 0.0, 0.4127], ["C", 0.1667, 0.1667, 0.4127], ["C", 0.3333, 0.5, 0.4127], ["C", 0.5, 0.8333, 0.4127], ["C", 0.5, 0.3333, 0.4127], ["C", 0.6667, 0.6667, 0.4127], ["C", 0.8333, 0.0, 0.4127], ["C", 0.6667, 0.1667, 0.4127], ["C", 0.8333, 0.5, 0.4127], ["C", 0.0, 0.8333, 0.4127], ["C", 0.0, 0.3333, 0.4127], ["Si", 0.1667, 0.6667, 0.3768], ["Si", 0.3333, 0.0, 0.3768], ["Si", 0.1667, 0.1667, 0.3768], ["Si", 0.3333, 0.5, 0.3768], ["Si", 0.5, 0.8333, 0.3768], ["Si", 0.5, 0.3333, 0.3768], ["Si", 0.6667, 0.6667, 0.3768], ["Si", 0.8333, 0.0, 0.3768], ["Si", 0.6667, 0.1667, 0.3768], ["Si", 0.8333, 0.5, 0.3768], ["Si", 0.0, 0.8333, 0.3768], ["Si", 0.0, 0.3333, 0.3768], ["C", 1.0, 0.5, 0.365], ["C", 0.1667, 0.8333, 0.365], ["C", 0.0, 0.0, 0.365], ["C", 0.1667, 0.3333, 0.365], ["C", 0.3333, 0.6667, 0.365], ["C", 0.3333, 0.1667, 0.365], ["C", 0.5, 0.5, 0.365], ["C", 0.6667, 0.8333, 0.365], ["C", 0.5, 1.0, 0.365], ["C", 0.6667, 0.3333, 0.365], ["C", 0.8333, 0.6667, 0.365], ["C", 0.8333, 0.1667, 0.365], ["Si", 1.0, 0.5, 0.329], ["Si", 0.1667, 0.8333, 0.329], ["Si", 0.0, 0.0, 0.329], ["Si", 0.1667, 0.3333, 0.329], ["Si", 0.3333, 0.6667, 0.329], ["Si", 0.3333, 0.1667, 0.329], ["Si", 0.5, 0.5, 0.329], ["Si", 0.6667, 0.8333, 0.329], ["Si", 0.5, 1.0, 0.329], ["Si", 0.6667, 0.3333, 0.329], ["Si", 0.8333, 0.6667, 0.329], ["Si", 0.8333, 0.1667, 0.329], ["C", 0.1667, 0.6667, 0.3171], ["C", 0.3333, 0.0, 0.3171], ["C", 0.1667, 0.1667, 0.3171], ["C", 0.3333, 0.5, 0.3171], ["C", 0.5, 0.8333, 0.3171], ["C", 0.5, 0.3333, 0.3171], ["C", 0.6667, 0.6667, 0.3171], ["C", 0.8333, 0.0, 0.3171], ["C", 0.6667, 0.1667, 0.3171], ["C", 0.8333, 0.5, 0.3171], ["C", 0.0, 0.8333, 0.3171], ["C", 0.0, 0.3333, 0.3171], ["H", 0.1667, 0.6667, 0.2968], ["H", 0.3333, 0.0, 0.2968], ["H", 0.1667, 0.1667, 0.2968], ["H", 0.3333, 0.5, 0.2968], ["H", 0.5, 0.8333, 0.2968], ["H", 0.5, 0.3333, 0.2968], ["H", 0.6667, 0.6667, 0.2968], ["H", 0.8333, 0.0, 0.2968], ["H", 0.6667, 0.1667, 0.2968], ["H", 0.8333, 0.5, 0.2968], ["H", 0.0, 0.8333, 0.2968], ["H", 0.0, 0.3333, 0.2968], ["Si", 0.0024, 0.5089, 0.9994], ["Si", 0.1674, 0.8443, 0.9989], ["Si", 0.9994, 0.0024, 0.0016], ["Si", 0.1723, 0.3429, 0.0], ["Si", 0.3378, 0.6715, 0.9996], ["Si", 0.3345, 0.1718, 0.9995], ["Si", 0.503, 0.5053, 0.0008], ["Si", 0.6684, 0.8385, 0.0003], ["Si", 0.5014, 0.0023, 0.9992], ["Si", 0.6667, 0.3368, 0.9997], ["Si", 0.8337, 0.6731, 0.0014], ["Si", 0.8427, 0.175, 0.997], ["C", 0.1704, 0.6752, 0.0105], ["C", 0.3364, 0.0063, 0.0114], ["C", 0.1687, 0.1723, 0.0118], ["C", 0.3369, 0.506, 0.0125], ["C", 0.5017, 0.8374, 0.0121], ["C", 0.5005, 0.3363, 0.0119], ["C", 0.6672, 0.6717, 0.0128], ["C", 0.8342, 0.0065, 0.0116], ["C", 0.6716, 0.1704, 0.01], ["C", 0.8338, 0.5037, 0.0116], ["C", 0.0015, 0.8368, 0.013], ["C", 0.0033, 0.3407, 0.011], ["Si", 0.1674, 0.6684, 0.0471], ["Si", 0.3338, 0.0011, 0.0474], ["Si", 0.1674, 0.1679, 0.0477], ["Si", 0.3339, 0.5011, 0.0479], ["Si", 0.5001, 0.8338, 0.0477], ["Si", 0.4997, 0.3333, 0.0477], ["Si", 0.6665, 0.6676, 0.0482], ["Si", 0.8331, 0.0016, 0.0476], ["Si", 0.668, 0.1671, 0.0469], ["Si", 0.8334, 0.5003, 0.0476], ["Si", 0.0005, 0.8337, 0.0482], ["Si", 0.0001, 0.3342, 0.0472], ["C", 0.1667, 0.5, 0.0596], ["C", 0.3333, 0.8333, 0.0596], ["C", 0.1667, 1.0, 0.0596], ["C", 0.3333, 0.3333, 0.0596], ["C", 0.5, 0.6667, 0.0596], ["C", 0.5, 0.1667, 0.0596], ["C", 0.6667, 0.5, 0.0596], ["C", 0.8333, 0.8333, 0.0596], ["C", 0.6667, 1.0, 0.0596], ["C", 0.8333, 0.3333, 0.0596], ["C", 0.0, 0.6667, 0.0596], ["C", 0.0, 0.1667, 0.0596], ["Si", 0.1667, 0.5, 0.0956], ["Si", 0.3333, 0.8333, 0.0956], ["Si", 0.1667, 1.0, 0.0956], ["Si", 0.3333, 0.3333, 0.0956], ["Si", 0.5, 0.6667, 0.0956], ["Si", 0.5, 0.1667, 0.0956], ["Si", 0.6667, 0.5, 0.0956], ["Si", 0.8333, 0.8333, 0.0956], ["Si", 0.6667, 1.0, 0.0956], ["Si", 0.8333, 0.3333, 0.0956], ["Si", 0.0, 0.6667, 0.0956], ["Si", 0.0, 0.1667, 0.0956], ["C", 0.1667, 0.6667, 0.1076], ["C", 0.3333, 0.0, 0.1076], ["C", 0.1667, 0.1667, 0.1076], ["C", 0.3333, 0.5, 0.1076], ["C", 0.5, 0.8333, 0.1076], ["C", 0.5, 0.3333, 0.1076], ["C", 0.6667, 0.6667, 0.1076], ["C", 0.8333, 0.0, 0.1076], ["C", 0.6667, 0.1667, 0.1076], ["C", 0.8333, 0.5, 0.1076], ["C", 0.0, 0.8333, 0.1076], ["C", 0.0, 0.3333, 0.1076], ["Si", 0.1667, 0.6667, 0.1434], ["Si", 0.3333, 0.0, 0.1434], ["Si", 0.1667, 0.1667, 0.1434], ["Si", 0.3333, 0.5, 0.1434], ["Si", 0.5, 0.8333, 0.1434], ["Si", 0.5, 0.3333, 0.1434], ["Si", 0.6667, 0.6667, 0.1434], ["Si", 0.8333, 0.0, 0.1434], ["Si", 0.6667, 0.1667, 0.1434], ["Si", 0.8333, 0.5, 0.1434], ["Si", 0.0, 0.8333, 0.1434], ["Si", 0.0, 0.3333, 0.1434], ["C", 1.0, 0.5, 0.1552], ["C", 0.1667, 0.8333, 0.1552], ["C", 0.0, 0.0, 0.1552], ["C", 0.1667, 0.3333, 0.1552], ["C", 0.3333, 0.6667, 0.1552], ["C", 0.3333, 0.1667, 0.1552], ["C", 0.5, 0.5, 0.1552], ["C", 0.6667, 0.8333, 0.1552], ["C", 0.5, 1.0, 0.1552], ["C", 0.6667, 0.3333, 0.1552], ["C", 0.8333, 0.6667, 0.1552], ["C", 0.8333, 0.1667, 0.1552], ["Si", 1.0, 0.5, 0.1912], ["Si", 0.1667, 0.8333, 0.1912], ["Si", 0.0, 0.0, 0.1912], ["Si", 0.1667, 0.3333, 0.1912], ["Si", 0.3333, 0.6667, 0.1912], ["Si", 0.3333, 0.1667, 0.1912], ["Si", 0.5, 0.5, 0.1912], ["Si", 0.6667, 0.8333, 0.1912], ["Si", 0.5, 1.0, 0.1912], ["Si", 0.6667, 0.3333, 0.1912], ["Si", 0.8333, 0.6667, 0.1912], ["Si", 0.8333, 0.1667, 0.1912], ["C", 0.1667, 0.6667, 0.2032], ["C", 0.3333, 0.0, 0.2032], ["C", 0.1667, 0.1667, 0.2032], ["C", 0.3333, 0.5, 0.2032], ["C", 0.5, 0.8333, 0.2032], ["C", 0.5, 0.3333, 0.2032], ["C", 0.6667, 0.6667, 0.2032], ["C", 0.8333, 0.0, 0.2032], ["C", 0.6667, 0.1667, 0.2032], ["C", 0.8333, 0.5, 0.2032], ["C", 0.0, 0.8333, 0.2032], ["C", 0.0, 0.3333, 0.2032], ["H", 0.1667, 0.6667, 0.2235], ["H", 0.3333, 0.0, 0.2235], ["H", 0.1667, 0.1667, 0.2235], ["H", 0.3333, 0.5, 0.2235], ["H", 0.5, 0.8333, 0.2235], ["H", 0.5, 0.3333, 0.2235], ["H", 0.6667, 0.6667, 0.2235], ["H", 0.8333, 0.0, 0.2235], ["H", 0.6667, 0.1667, 0.2235], ["H", 0.8333, 0.5, 0.2235], ["H", 0.0, 0.8333, 0.2235], ["H", 0.0, 0.3333, 0.2235], ["Nb", 0.538, 0.6622, 0.6951], ["O", 0.6472, 0.8367, 0.5509], ["O", 0.1432, 0.515, 0.5991], ["O", 0.3236, 0.1814, 0.5532], ["O", 0.0952, 0.158, 0.9329], ["Nb", 0.3212, 0.3254, 0.5738], ["O", 0.605, 0.3935, 0.8424], ["O", 0.8266, 0.6853, 0.9708], ["O", 0.5154, 0.6811, 0.931], ["Nb", 0.6883, 0.1771, 0.5752], ["O", 0.3356, 0.8112, 0.9233], ["O", 0.822, 0.4823, 0.882], ["O", 0.6236, 0.4263, 0.6465], ["O", 0.8774, 0.8569, 0.9275], ["Nb", 0.7267, 0.458, 0.6157], ["O", 0.3527, 0.4064, 0.8321], ["O", 0.6901, 0.5498, 0.9287], ["O", 0.7951, 0.9212, 0.8813], ["O", 0.5101, 0.801, 0.7147], ["O", 0.8676, 0.2734, 0.5946], ["O", 0.9209, 0.9433, 0.8286], ["O", 0.9218, 0.5468, 0.6165], ["O", 0.6638, 0.3062, 0.5509], ["Nb", 0.4958, 0.8224, 0.5759], ["O", 0.7492, 0.6868, 0.8523], ["O", 0.8711, 0.1896, 0.9657], ["O", 0.6314, 0.983, 0.9192], ["O", 0.0112, 0.481, 0.5517], ["O", 0.3849, 0.3691, 0.9291], ["Nb", 0.1526, 0.0287, 0.9479], ["Nb", 0.5172, 0.766, 0.7975], ["Nb", 0.2396, 0.0089, 0.8801], ["O", 0.188, 0.3656, 0.9692], ["Nb", 0.5409, 0.5443, 0.8503], ["O", 0.1645, 0.8782, 0.9686], ["Nb", 0.556, 0.3675, 0.9406], ["O", 0.1883, 0.5563, 0.837], ["O", 0.1795, 0.3541, 0.5491], ["B", 0.6926, 0.7191, 0.5953], ["O", 0.5735, 0.2707, 0.9147], ["B", 0.984, 0.5401, 0.9438], ["O", 0.5229, 0.0065, 0.5514], ["B", 0.5081, 0.7249, 0.7367], ["O", 0.1616, 0.6335, 0.8815], ["O", 0.6316, 0.28, 0.5995], ["Nb", 0.991, 0.2615, 0.9342], ["O", 0.5399, 0.4731, 0.8823], ["Nb", 0.9969, 0.6115, 0.8968], ["O", 0.5076, 0.5963, 0.73], ["Nb", 0.9001, 0.864, 0.8632], ["Nb", 0.6936, 0.0383, 0.8852], ["O", 0.8254, 0.8329, 0.5904], ["O", 0.3185, 0.5652, 0.7912], ["O", 0.411, 0.8054, 0.8221], ["O", 0.8079, 0.1092, 0.8481], ["Nb", 0.73, 0.73, 0.9448], ["Nb", 0.2156, 0.4363, 0.8161], ["O", 0.0023, 0.521, 0.9686], ["Nb", 0.615, 0.337, 0.8749], ["O", 0.0833, 0.8307, 0.6001], ["O", 0.8405, 0.1817, 0.5508], ["Nb", 0.8655, 0.076, 0.8188], ["Nb", 0.3395, 0.5008, 0.9437], ["O", 0.5173, 0.9006, 0.8719], ["O", 0.9393, 0.4285, 0.9267], ["O", 0.3365, 0.7962, 0.5956], ["O", 0.4921, 0.9833, 0.9685], ["O", 0.5044, 0.5044, 0.9697], ["O", 0.1808, 0.4415, 0.9235], ["O", 0.3253, 0.1703, 0.9673], ["O", 0.889, 0.1819, 0.9061], ["O", 0.0048, 0.7821, 0.8825], ["O", 0.6532, 0.3361, 0.9688], ["O", 0.7162, 0.7354, 0.6876], ["O", 0.6863, 0.5868, 0.5994], ["O", 0.9991, 0.9975, 0.9711], ["O", 0.27, 0.8839, 0.8588], ["O", 0.2163, 0.9954, 0.9164], ["O", 0.6741, 0.1949, 0.8751], ["O", 0.467, 0.4766, 0.5524], ["Nb", 0.9863, 0.8414, 0.5713], ["O", 0.139, 0.2598, 0.5899], ["O", 0.3547, 0.6896, 0.5508], ["Nb", 0.3342, 0.742, 0.8564], ["O", 0.3142, 0.236, 0.6572], ["O", 0.8509, 0.6788, 0.5515], ["O", 0.5838, 0.6647, 0.8135], ["O", 0.4306, 0.5428, 0.6654], ["Nb", 0.0424, 0.3648, 0.5774], ["Nb", 0.4299, 0.3982, 0.644], ["O", 0.4444, 0.6433, 0.8616], ["O", 0.6215, 0.006, 0.593], ["O", 0.6681, 0.8375, 0.9691], ["Nb", 0.4829, 0.8516, 0.9418], ["O", 0.3509, 0.6688, 0.9683], ["O", 0.1027, 0.0429, 0.866], ["O", 0.6978, 0.9638, 0.799], ["O", 0.0122, 0.0013, 0.551], ["O", 0.0315, 0.2574, 0.8075], ["O", 0.1412, 0.8339, 0.5511], ["Nb", 0.1482, 0.6961, 0.6121], ["O", 0.4061, 0.1766, 0.8742], ["O", 0.0154, 0.668, 0.9321], ["O", 0.517, 0.7741, 0.7605], ["O", 0.1927, 0.7231, 0.6433], ["O", 0.565, 0.7193, 0.5963], ["O", 0.4063, 0.3735, 0.6066]]}, "structure_after_r2scan": {"lattice_angstrom": [[9.228, 5.328, 0.0], [-9.228, 5.328, 0.0], [0.0, 0.0, 52.677]], "sites_fractional": [["Si", 0.0025, 0.4979, 0.5208], ["Si", 0.1622, 0.8315, 0.5207], ["Si", 0.0004, 0.0006, 0.5197], ["Si", 0.1683, 0.3374, 0.518], ["Si", 0.3365, 0.6713, 0.5201], ["Si", 0.3318, 0.1668, 0.5207], ["Si", 0.4956, 0.4978, 0.5211], ["Si", 0.6639, 0.8343, 0.5207], ["Si", 0.5033, 0.0009, 0.5201], ["Si", 0.6663, 0.3289, 0.5203], ["Si", 0.8342, 0.6661, 0.5204], ["Si", 0.8346, 0.1678, 0.5195], ["C", 0.1666, 0.667, 0.509], ["C", 0.333, 1.0, 0.5098], ["C", 0.1673, 0.1677, 0.5082], ["C", 0.3354, 0.5037, 0.5078], ["C", 0.5004, 0.8353, 0.5074], ["C", 0.4997, 0.3328, 0.5092], ["C", 0.665, 0.665, 0.5098], ["C", 0.8334, 0.9998, 0.5088], ["C", 0.6676, 0.1658, 0.5075], ["C", 0.834, 0.4987, 0.5094], ["C", 0.9983, 0.8333, 0.5077], ["C", 0.0002, 0.3331, 0.5075], ["Si", 0.1665, 0.6667, 0.4728], ["Si", 0.3332, 0.9999, 0.473], ["Si", 0.1668, 0.1665, 0.4723], ["Si", 0.3342, 0.5013, 0.4722], ["Si", 0.5001, 0.8338, 0.4722], ["Si", 0.4998, 0.3332, 0.4728], ["Si", 0.6659, 0.666, 0.4731], ["Si", 0.833, 0.9997, 0.4726], ["Si", 0.6668, 0.1662, 0.4722], ["Si", 0.8337, 0.4997, 0.4729], ["Si", 0.9994, 0.8331, 0.4723], ["Si", 0.9998, 0.3333, 0.4721], ["C", 0.1667, 0.5, 0.4606], ["C", 0.3333, 0.8333, 0.4606], ["C", 0.1667, 1.0, 0.4606], ["C", 0.3333, 0.3333, 0.4606], ["C", 0.5, 0.6667, 0.4606], ["C", 0.5, 0.1667, 0.4606], ["C", 0.6667, 0.5, 0.4606], ["C", 0.8333, 0.8333, 0.4606], ["C", 0.6667, 1.0, 0.4606], ["C", 0.8333, 0.3333, 0.4606], ["C", 0.0, 0.6667, 0.4606], ["C", 0.0, 0.1667, 0.4606], ["Si", 0.1667, 0.5, 0.4246], ["Si", 0.3333, 0.8333, 0.4246], ["Si", 0.1667, 1.0, 0.4246], ["Si", 0.3333, 0.3333, 0.4246], ["Si", 0.5, 0.6667, 0.4246], ["Si", 0.5, 0.1667, 0.4246], ["Si", 0.6667, 0.5, 0.4246], ["Si", 0.8333, 0.8333, 0.4246], ["Si", 0.6667, 1.0, 0.4246], ["Si", 0.8333, 0.3333, 0.4246], ["Si", 0.0, 0.6667, 0.4246], ["Si", 0.0, 0.1667, 0.4246], ["C", 0.1667, 0.6667, 0.4127], ["C", 0.3333, 0.0, 0.4127], ["C", 0.1667, 0.1667, 0.4127], ["C", 0.3333, 0.5, 0.4127], ["C", 0.5, 0.8333, 0.4127], ["C", 0.5, 0.3333, 0.4127], ["C", 0.6667, 0.6667, 0.4127], ["C", 0.8333, 0.0, 0.4127], ["C", 0.6667, 0.1667, 0.4127], ["C", 0.8333, 0.5, 0.4127], ["C", 0.0, 0.8333, 0.4127], ["C", 0.0, 0.3333, 0.4127], ["Si", 0.1667, 0.6667, 0.3768], ["Si", 0.3333, 0.0, 0.3768], ["Si", 0.1667, 0.1667, 0.3768], ["Si", 0.3333, 0.5, 0.3768], ["Si", 0.5, 0.8333, 0.3768], ["Si", 0.5, 0.3333, 0.3768], ["Si", 0.6667, 0.6667, 0.3768], ["Si", 0.8333, 0.0, 0.3768], ["Si", 0.6667, 0.1667, 0.3768], ["Si", 0.8333, 0.5, 0.3768], ["Si", 0.0, 0.8333, 0.3768], ["Si", 0.0, 0.3333, 0.3768], ["C", 1.0, 0.5, 0.365], ["C", 0.1667, 0.8333, 0.365], ["C", 0.0, 0.0, 0.365], ["C", 0.1667, 0.3333, 0.365], ["C", 0.3333, 0.6667, 0.365], ["C", 0.3333, 0.1667, 0.365], ["C", 0.5, 0.5, 0.365], ["C", 0.6667, 0.8333, 0.365], ["C", 0.5, 1.0, 0.365], ["C", 0.6667, 0.3333, 0.365], ["C", 0.8333, 0.6667, 0.365], ["C", 0.8333, 0.1667, 0.365], ["Si", 1.0, 0.5, 0.329], ["Si", 0.1667, 0.8333, 0.329], ["Si", 0.0, 0.0, 0.329], ["Si", 0.1667, 0.3333, 0.329], ["Si", 0.3333, 0.6667, 0.329], ["Si", 0.3333, 0.1667, 0.329], ["Si", 0.5, 0.5, 0.329], ["Si", 0.6667, 0.8333, 0.329], ["Si", 0.5, 1.0, 0.329], ["Si", 0.6667, 0.3333, 0.329], ["Si", 0.8333, 0.6667, 0.329], ["Si", 0.8333, 0.1667, 0.329], ["C", 0.1667, 0.6667, 0.3171], ["C", 0.3333, 0.0, 0.3171], ["C", 0.1667, 0.1667, 0.3171], ["C", 0.3333, 0.5, 0.3171], ["C", 0.5, 0.8333, 0.3171], ["C", 0.5, 0.3333, 0.3171], ["C", 0.6667, 0.6667, 0.3171], ["C", 0.8333, 0.0, 0.3171], ["C", 0.6667, 0.1667, 0.3171], ["C", 0.8333, 0.5, 0.3171], ["C", 0.0, 0.8333, 0.3171], ["C", 0.0, 0.3333, 0.3171], ["H", 0.1667, 0.6667, 0.2968], ["H", 0.3333, 0.0, 0.2968], ["H", 0.1667, 0.1667, 0.2968], ["H", 0.3333, 0.5, 0.2968], ["H", 0.5, 0.8333, 0.2968], ["H", 0.5, 0.3333, 0.2968], ["H", 0.6667, 0.6667, 0.2968], ["H", 0.8333, 0.0, 0.2968], ["H", 0.6667, 0.1667, 0.2968], ["H", 0.8333, 0.5, 0.2968], ["H", 0.0, 0.8333, 0.2968], ["H", 0.0, 0.3333, 0.2968], ["Si", 0.9992, 0.5017, 0.9998], ["Si", 0.1649, 0.837, 0.9996], ["Si", 0.9972, 0.9958, 0.0017], ["Si", 0.1692, 0.336, 0.0008], ["Si", 0.3341, 0.6647, 1.0], ["Si", 0.3324, 0.1653, 0.9998], ["Si", 0.4999, 0.4987, 0.0008], ["Si", 0.6652, 0.8315, 0.0004], ["Si", 0.4986, 0.9958, 0.9993], ["Si", 0.6643, 0.3314, 0.9999], ["Si", 0.8307, 0.6666, 0.0013], ["Si", 0.8398, 0.168, 0.9973], ["C", 0.1673, 0.6687, 0.0107], ["C", 0.3345, 0.0005, 0.0116], ["C", 0.1663, 0.1662, 0.0118], ["C", 0.3346, 0.5005, 0.0126], ["C", 0.499, 0.8317, 0.012], ["C", 0.4982, 0.331, 0.012], ["C", 0.6646, 0.6658, 0.0128], ["C", 0.832, 0.0003, 0.0115], ["C", 0.6689, 0.165, 0.0099], ["C", 0.8317, 0.4985, 0.0117], ["C", 0.9986, 0.8308, 0.013], ["C", 0.0006, 0.3348, 0.0113], ["Si", 0.1669, 0.6673, 0.0473], ["Si", 0.3336, 0.0001, 0.0475], ["Si", 0.167, 0.1667, 0.0478], ["Si", 0.3338, 0.5004, 0.048], ["Si", 0.4997, 0.8328, 0.0477], ["Si", 0.4993, 0.3325, 0.0478], ["Si", 0.666, 0.6666, 0.0481], ["Si", 0.8327, 0.0004, 0.0475], ["Si", 0.6675, 0.166, 0.0469], ["Si", 0.8329, 0.4995, 0.0477], ["Si", 0.9998, 0.8326, 0.0482], ["Si", 0.9995, 0.3332, 0.0474], ["C", 0.1667, 0.5, 0.0596], ["C", 0.3333, 0.8333, 0.0596], ["C", 0.1667, 1.0, 0.0596], ["C", 0.3333, 0.3333, 0.0596], ["C", 0.5, 0.6667, 0.0596], ["C", 0.5, 0.1667, 0.0596], ["C", 0.6667, 0.5, 0.0596], ["C", 0.8333, 0.8333, 0.0596], ["C", 0.6667, 1.0, 0.0596], ["C", 0.8333, 0.3333, 0.0596], ["C", 0.0, 0.6667, 0.0596], ["C", 0.0, 0.1667, 0.0596], ["Si", 0.1667, 0.5, 0.0956], ["Si", 0.3333, 0.8333, 0.0956], ["Si", 0.1667, 1.0, 0.0956], ["Si", 0.3333, 0.3333, 0.0956], ["Si", 0.5, 0.6667, 0.0956], ["Si", 0.5, 0.1667, 0.0956], ["Si", 0.6667, 0.5, 0.0956], ["Si", 0.8333, 0.8333, 0.0956], ["Si", 0.6667, 1.0, 0.0956], ["Si", 0.8333, 0.3333, 0.0956], ["Si", 0.0, 0.6667, 0.0956], ["Si", 0.0, 0.1667, 0.0956], ["C", 0.1667, 0.6667, 0.1076], ["C", 0.3333, 0.0, 0.1076], ["C", 0.1667, 0.1667, 0.1076], ["C", 0.3333, 0.5, 0.1076], ["C", 0.5, 0.8333, 0.1076], ["C", 0.5, 0.3333, 0.1076], ["C", 0.6667, 0.6667, 0.1076], ["C", 0.8333, 0.0, 0.1076], ["C", 0.6667, 0.1667, 0.1076], ["C", 0.8333, 0.5, 0.1076], ["C", 0.0, 0.8333, 0.1076], ["C", 0.0, 0.3333, 0.1076], ["Si", 0.1667, 0.6667, 0.1434], ["Si", 0.3333, 0.0, 0.1434], ["Si", 0.1667, 0.1667, 0.1434], ["Si", 0.3333, 0.5, 0.1434], ["Si", 0.5, 0.8333, 0.1434], ["Si", 0.5, 0.3333, 0.1434], ["Si", 0.6667, 0.6667, 0.1434], ["Si", 0.8333, 0.0, 0.1434], ["Si", 0.6667, 0.1667, 0.1434], ["Si", 0.8333, 0.5, 0.1434], ["Si", 0.0, 0.8333, 0.1434], ["Si", 0.0, 0.3333, 0.1434], ["C", 1.0, 0.5, 0.1552], ["C", 0.1667, 0.8333, 0.1552], ["C", 0.0, 0.0, 0.1552], ["C", 0.1667, 0.3333, 0.1552], ["C", 0.3333, 0.6667, 0.1552], ["C", 0.3333, 0.1667, 0.1552], ["C", 0.5, 0.5, 0.1552], ["C", 0.6667, 0.8333, 0.1552], ["C", 0.5, 1.0, 0.1552], ["C", 0.6667, 0.3333, 0.1552], ["C", 0.8333, 0.6667, 0.1552], ["C", 0.8333, 0.1667, 0.1552], ["Si", 1.0, 0.5, 0.1912], ["Si", 0.1667, 0.8333, 0.1912], ["Si", 0.0, 0.0, 0.1912], ["Si", 0.1667, 0.3333, 0.1912], ["Si", 0.3333, 0.6667, 0.1912], ["Si", 0.3333, 0.1667, 0.1912], ["Si", 0.5, 0.5, 0.1912], ["Si", 0.6667, 0.8333, 0.1912], ["Si", 0.5, 1.0, 0.1912], ["Si", 0.6667, 0.3333, 0.1912], ["Si", 0.8333, 0.6667, 0.1912], ["Si", 0.8333, 0.1667, 0.1912], ["C", 0.1667, 0.6667, 0.2032], ["C", 0.3333, 0.0, 0.2032], ["C", 0.1667, 0.1667, 0.2032], ["C", 0.3333, 0.5, 0.2032], ["C", 0.5, 0.8333, 0.2032], ["C", 0.5, 0.3333, 0.2032], ["C", 0.6667, 0.6667, 0.2032], ["C", 0.8333, 0.0, 0.2032], ["C", 0.6667, 0.1667, 0.2032], ["C", 0.8333, 0.5, 0.2032], ["C", 0.0, 0.8333, 0.2032], ["C", 0.0, 0.3333, 0.2032], ["H", 0.1667, 0.6667, 0.2235], ["H", 0.3333, 0.0, 0.2235], ["H", 0.1667, 0.1667, 0.2235], ["H", 0.3333, 0.5, 0.2235], ["H", 0.5, 0.8333, 0.2235], ["H", 0.5, 0.3333, 0.2235], ["H", 0.6667, 0.6667, 0.2235], ["H", 0.8333, 0.0, 0.2235], ["H", 0.6667, 0.1667, 0.2235], ["H", 0.8333, 0.5, 0.2235], ["H", 0.0, 0.8333, 0.2235], ["H", 0.0, 0.3333, 0.2235], ["Nb", 0.4966, 0.6286, 0.6916], ["O", 0.6482, 0.8376, 0.5511], ["O", 0.146, 0.5221, 0.5987], ["O", 0.3206, 0.1766, 0.5528], ["O", 0.0881, 0.1401, 0.9331], ["Nb", 0.3205, 0.3212, 0.5731], ["O", 0.5726, 0.3312, 0.8434], ["O", 0.8192, 0.6726, 0.9707], ["O", 0.4982, 0.6583, 0.9313], ["Nb", 0.6905, 0.1775, 0.5746], ["O", 0.3263, 0.8001, 0.9234], ["O", 0.792, 0.4261, 0.8824], ["O", 0.6216, 0.4091, 0.6472], ["O", 0.8529, 0.8353, 0.9275], ["Nb", 0.7277, 0.4551, 0.6164], ["O", 0.3185, 0.3416, 0.833], ["O", 0.6745, 0.5252, 0.9285], ["O", 0.7891, 0.8794, 0.8812], ["O", 0.4239, 0.7098, 0.717], ["O", 0.8702, 0.278, 0.5946], ["O", 0.8878, 0.8805, 0.8281], ["O", 0.9227, 0.5507, 0.6171], ["O", 0.6627, 0.3051, 0.5509], ["Nb", 0.4965, 0.8238, 0.5756], ["O", 0.718, 0.6281, 0.8536], ["O", 0.8656, 0.1742, 0.966], ["O", 0.6229, 0.9443, 0.9194], ["O", 0.0113, 0.4811, 0.5516], ["O", 0.3718, 0.3485, 0.9298], ["Nb", 0.1502, 0.0144, 0.9486], ["Nb", 0.4843, 0.6947, 0.7974], ["Nb", 0.2125, 0.9462, 0.8809], ["O", 0.1848, 0.3523, 0.97], ["Nb", 0.5128, 0.4753, 0.8506], ["O", 0.162, 0.8664, 0.969], ["Nb", 0.5429, 0.3453, 0.9411], ["O", 0.1562, 0.4881, 0.8377], ["O", 0.1778, 0.3497, 0.5491], ["B", 0.6864, 0.7131, 0.5961], ["O", 0.5564, 0.2372, 0.9161], ["B", 0.9708, 0.5177, 0.9443], ["O", 0.5217, 0.0061, 0.5514], ["B", 0.483, 0.6613, 0.7357], ["O", 0.1302, 0.569, 0.8822], ["O", 0.6349, 0.2799, 0.5994], ["Nb", 0.9771, 0.2343, 0.9338], ["O", 0.5103, 0.4132, 0.883], ["Nb", 0.9689, 0.5528, 0.8974], ["O", 0.5412, 0.581, 0.7245], ["Nb", 0.877, 0.8045, 0.8627], ["Nb", 0.6722, 0.9792, 0.8849], ["O", 0.8208, 0.8223, 0.5908], ["O", 0.2865, 0.4981, 0.7918], ["O", 0.3794, 0.7333, 0.8229], ["O", 0.7768, 0.0489, 0.8467], ["Nb", 0.7117, 0.7068, 0.9452], ["Nb", 0.1812, 0.3674, 0.8164], ["O", 0.997, 0.5066, 0.969], ["Nb", 0.5871, 0.2743, 0.8769], ["O", 0.0833, 0.8341, 0.6001], ["O", 0.8401, 0.18, 0.5509], ["Nb", 0.8313, 0.0106, 0.8176], ["Nb", 0.3257, 0.48, 0.944], ["O", 0.5019, 0.8361, 0.8725], ["O", 0.9166, 0.3992, 0.9281], ["O", 0.3398, 0.8036, 0.5955], ["O", 0.487, 0.9727, 0.9684], ["O", 0.4984, 0.493, 0.9696], ["O", 0.1635, 0.4199, 0.9242], ["O", 0.3253, 0.1605, 0.9675], ["O", 0.8734, 0.1509, 0.9063], ["O", 0.9803, 0.7267, 0.8828], ["O", 0.6498, 0.329, 0.9689], ["O", 0.6521, 0.7581, 0.6778], ["O", 0.6746, 0.5801, 0.6022], ["O", 0.9973, 0.9857, 0.971], ["O", 0.2546, 0.8219, 0.862], ["O", 0.1859, 0.9587, 0.9168], ["O", 0.6448, 0.1348, 0.8756], ["O", 0.4665, 0.4744, 0.5526], ["Nb", 0.9835, 0.8389, 0.5711], ["O", 0.1422, 0.2667, 0.5906], ["O", 0.354, 0.6882, 0.5509], ["Nb", 0.3053, 0.6703, 0.8569], ["O", 0.319, 0.1802, 0.6545], ["O", 0.8476, 0.6746, 0.5518], ["O", 0.5513, 0.5964, 0.8142], ["O", 0.3945, 0.476, 0.6665], ["Nb", 0.0449, 0.3687, 0.5776], ["Nb", 0.4187, 0.3514, 0.6434], ["O", 0.4068, 0.5719, 0.8633], ["O", 0.6256, 0.0074, 0.5928], ["O", 0.6585, 0.8223, 0.9692], ["Nb", 0.4686, 0.8325, 0.9429], ["O", 0.3423, 0.6563, 0.9685], ["O", 0.0836, 0.9778, 0.8632], ["O", 0.6604, 0.8923, 0.7988], ["O", 0.0086, 0.999, 0.5512], ["O", 0.0002, 0.1903, 0.8072], ["O", 0.1385, 0.8302, 0.5513], ["Nb", 0.1514, 0.7021, 0.6119], ["O", 0.3801, 0.1154, 0.8762], ["O", 0.0029, 0.6406, 0.9311], ["O", 0.4914, 0.6927, 0.7607], ["O", 0.1975, 0.7258, 0.6431], ["O", 0.5609, 0.7178, 0.5962], ["O", 0.4005, 0.344, 0.6062]]}, "definitions": "The barrier for holes is the channel's valence edge less the insulator's, and that for electrons is the insulator's conduction edge less the channel's. By our own rule, the glass's valence edge passes over one filled level for every 20 anions, which in oxides usually puts it 0.2 to 0.7 eV under the highest, and with nitrogen can put it further. Its conduction edge passes over up to as many empty levels that are spread over fewer than ten atoms.", "run_times": ["r²SCAN and HSE06 on the channel's crystal (8 atoms): 8 s on 16 vCPUs (Intel Xeon).", "melt, quench and vibrations of the glass with PET-MAD, 6 runs (102 atoms): 2,247 to 5,126 s each on 4 vCPUs (AMD EPYC).", "r²SCAN relaxation of the glass in the DFT code, 6 runs (102 atoms): 232 to 1,225 s each on 16 vCPUs (AMD EPYC, Intel Xeon).", "levels of the glass in the DFT code, once with HSE06 and twice with dielectric-dependent PBE0, 6 runs (102 atoms): 323 to 608 s each on 16 vCPUs (AMD EPYC, Intel Xeon).", "melt and quench of the insulator on the channel with PET-MAD, 10 runs (275 atoms): 744 to 1,250 s each on 16 vCPUs (AMD EPYC, Intel Xeon).", "r²SCAN relaxation of the stack in the DFT code, 10 runs (371 atoms): 296 to 880 s each on 16 vCPUs (Intel Xeon)."]}